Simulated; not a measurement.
{"formula": "YBiCu2O2S2", "space_group": "P4mm", "property": "dielectric response", "method": {"name": "r²SCAN perturbation theory, at 0 K", "program": "dft", "known_error": "In our tests of r²SCAN on salts of Pb or Bi, without spin–orbit coupling, the static permittivity was typically 17% from the measured one and up to 68% (12 crystals), and no electronic permittivity under 10 was compared with a measurement."}, "notes": ["r²SCAN can greatly overstate the polar distortion of a salt of Pb or Bi, and the frequencies and the static permittivity may then be well off.", "Our six compounds of Cu had electronic permittivities 15 to 38% too high.", "The indices and the reflectance, at normal incidence, hold well below the gap and above the vibrations, and the polarisability is by Clausius and Mossotti's relation. A single permittivity is a mean over directions, and the single index and the reflectance follow from the mean electronic permittivity. The principal indices are listed lowest first, and the birefringence is their spread.", "Tensors have x along a and y in the plane of a and b, and a Born tensor is that of the atom at its site's listed position, with a row for each direction of the field. An element's sites are numbered in the structure's order.", "The listed frequencies are harmonic, at Γ and transverse, with each degenerate set given once. Stability away from Γ wasn't calculated.", "The static permittivity is for a cell that keeps its shape, so it leaves out any part from a piezoelectric strain.", "The remaining notes are on the crystal's structure and ground state.", "r²SCAN binds monovalent Cu in oxides too weakly against divalent Cu and the metal, by about 0.1 eV for each Cu atom in our test against measurement. So it makes Cu₂O unstable against CuO and Cu, though the real one is stable.", "r²SCAN puts Cu's and Ag's filled d levels too high, so such a compound's gap is typically 0.6 to 1.1 eV too narrow, and can close.", "With spin–orbit coupling a gap in r²SCAN is usually too narrow, so it needn't be nearer the real one than the gap without."], "caution": "Some of these results are doubtful; see the notes after them.", "structure": {"cell": {"a": 3.826, "c": 8.506}, "sites": [["Y", "1a", 0, 0, 0], ["Bi", "1b", 0.5, 0.5, 0.285], ["Cu", "2c", 0.5, 0, 0.6555], ["O", "2c", 0.5, 0, 0.1411], ["S", "1a", 0, 0, 0.4923], ["S", "1b", 0.5, 0.5, 0.8301]], "relaxed_in": "r²SCAN", "starting_structure": "a calculated one from the Open Quantum Materials Database"}, "values": {"static_permittivity": 35.8, "electronic_permittivity": 8.4, "ionic_permittivity": 27.4, "refractive_index": 2.9, "principal_refractive_indices": [2.793, 2.95, 2.95], "birefringence": 0.157, "reflectance_below_the_gap": 0.237, "electronic_polarisability_Å3_per_formula_unit": 21.2, "static_permittivity_tensor": [[43.0, 0, 0], [0, 43.0, 0], [0, 0, 21.5]], "electronic_permittivity_tensor": [[8.7, 0, 0], [0, 8.7, 0], [0, 0, 7.8]], "born_charges_e": [{"site": "Y", "mean": 4.59, "tensor": [[4.29, 0, 0], [0, 4.29, 0], [0, 0, 5.19]]}, {"site": "Bi", "mean": 5.32, "tensor": [[5.62, 0, 0], [0, 5.62, 0], [0, 0, 4.72]]}, {"site": "Cu", "mean": 0.84, "tensor": [[1.0, 0, 0], [0, 0.95, 0], [0, 0, 0.56]]}, {"site": "O", "mean": -3.3, "tensor": [[-2.59, 0, 0], [0, -3.92, 0], [0, 0, -3.39]]}, {"site": "S1", "mean": -2.52, "tensor": [[-2.68, 0, 0], [0, -2.68, 0], [0, 0, -2.19]]}, {"site": "S2", "mean": -2.47, "tensor": [[-2.67, 0, 0], [0, -2.67, 0], [0, 0, -2.06]]}], "infrared_active_frequencies_cm-1": [49, 88, 97, 102, 141, 179, 210, 228, 291, 332, 478, 499], "permittivity_that_each_adds": [4.84, 2.76, 0.98, 5.92, 5.81, 2.6, 0.21, 0.27, 0.0, 3.24, 0.79, 0.0], "other_optical_frequencies_cm-1": [88, 372], "highest_polar_longitudinal_frequency_cm-1": 556}, "ground_state": {"method": "r²SCAN", "program": "dft", "energy_above_hull_meV_per_atom": 25, "magnetic_order": "none"}, "notes_on_the_results": {"notes": ["The k-mesh may be coarse for the vibrations. It wasn't refined further, since a small error in their forces would change the static permittivity by under 4%.", "The least direct gap is only 1.13 eV in r²SCAN, whose gaps are usually too narrow, and spin–orbit coupling is left out, so the electronic permittivity and the figures that follow from it may be far off.", "Of the 27.4 that the ions add to the mean permittivity, 5.92 comes from the vibration at 102 cm⁻¹ (kinetic energy 36% Y, 24% Bi, 24% S and 12% Cu), 5.81 from that at 141 cm⁻¹ (56% S and 33% Y) and 4.84 from that at 49 cm⁻¹ (59% Cu and 31% Bi). The polar vibrations' mean frequency, weighted by what each adds and taken over inverse squares, is 90 cm⁻¹.", "The lowest optical vibration's kinetic energy is 59% Cu and 31% Bi, and the highest one's 99% O."]}, "run_times": {"this_property": ["r²SCAN DFPT Γ-point phonons, permittivity and Born charges with their ground state (8 atoms, 192 k-points, further k-points of its own for the field's response): 50 s on 16 vCPUs (AMD EPYC)."]}}